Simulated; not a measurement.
{"formula": "BaMg3Pt2", "space_group": "C2/m", "property": "Bader charges", "method": {"name": "r²SCAN, with Bader's analysis of the density", "program": "our DFT code", "known_error": "In our tests on over 100 crystals, our DFT code's and VASP's mean charges of an element differed by 0.01 e in the median, and by about 0.3 e at most, in perchlorates, where our DFT code's match a calculation with all the electrons."}, "notes": ["Sites are numbered by element in the order of the structure's list, and are given only where an element's atoms differ by 0.05 e or more.", "A Bader charge is not an oxidation state: in a salt it's usually smaller, and in an alloy it also counts how the atoms share the space.", "Our own script averages the atoms' charges, and gives any maximum of the density on a bond between two like atoms of a non-metal or metalloid to those atoms.", "Electrons between the atoms, as in an electride, count as an atom's unless the density has a maximum there.", "The values leave out spin–orbit coupling."], "structure": {"cell": {"a": 16.318, "b": 4.389, "c": 8.665, "beta": 115.83}, "sites": [["Ba", "4i", 0.1509, 0, 0.0753], ["Mg", "4i", 0.0342, 0, 0.3559], ["Mg", "4i", 0.32, 0, 0.5554], ["Mg", "4i", 0.4026, 0, 0.3146], ["Pt", "4i", 0.1798, 0, 0.6475], ["Pt", "4i", 0.4853, 0, 0.8341]], "relaxed_in": "r²SCAN", "starting_structure": "a calculated one from the Alexandria database"}, "values": {"mean_charges_e": {"Ba": 1.25, "Mg": 1.45, "Pt": -2.8}, "charges_of_unlike_sites_e": {"Mg1": 1.46, "Mg2": 1.5, "Mg3": 1.4, "Pt1": -3.24, "Pt2": -2.36}, "mean_basin_volumes_Å3": {"Ba": 28.6, "Mg": 7.7, "Pt": 44.0}}, "ground_state": {"method": "r²SCAN", "program": "our DFT code", "energy_above_hull_meV_per_atom": 25, "magnetic_order": "none"}, "run_times": {"this_property": ["Our DFT code, r²SCAN single point with Bader charges (12 atoms, 384 k-points): 42 s on 16 vCPUs (Intel Xeon)."]}}